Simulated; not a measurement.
{"formula": "Mg2IrAu", "space_group": "I4/mmm", "property": "orbital make-up of the electronic states", "method": {"name": "r²SCAN, with Löwdin's projections of the states", "program": "our DFT code", "known_error": "In our tests on 61 crystals, our DFT code and VASP agreed within 0.05 eV on a centre and 1 point on a share nine times in ten, but another choice of orbitals often changes a share by 10 to 60% of itself, and typically moves a centre by 0.1 eV, or by 0.3 for an early metal's d and 0.7 for a metal's p."}, "notes": ["Our DFT code projects the states on free atoms' orbitals, made orthogonal by Löwdin's method, and our own script averages over energy, so counts and shares are approximate.", "A shell's centre is the mean energy of the middle 80% of its filled states, over all its element's atoms, and its marks are the means around their 10% and 90% points. Its count includes its share of the bonds, so a formally empty shell has one too.", "Energies are from the Fermi level, and states are counted down to −12 eV. A shell may have gaps between its marks, so its centre is a mean and needn't be a level. Weight in a distant band can pull a mark far out, and the centre too.", "Densities of states are of both spins, and are converged to about 5%, except beside narrow peaks and in dips. Those at the Fermi level are averaged over about 0.1 eV, so beside a steep edge they take in its tail.", "These states are calculated without spin–orbit coupling, which would split Au 5d and Ir 5d."], "caution": "Some of these results are doubtful; see the notes after them.", "structure": {"cell": {"a": 4.236, "c": 7.05}, "sites": [["Mg", "4d", 0, 0.5, 0.25], ["Ir", "2a", 0, 0, 0], ["Au", "2b", 0, 0, 0.5]], "relaxed_in": "r²SCAN", "starting_structure": "a calculated one from the Alexandria database"}, "values": {"filled_shells": {"Ir 5d": {"electrons_per_atom": 8.7, "centre_eV": -2.03, "lower_mark_eV": -4.3, "upper_mark_eV": -1.0}, "Au 5d": {"electrons_per_atom": 9.8, "centre_eV": -5.29, "lower_mark_eV": -6.0, "upper_mark_eV": -3.7}}, "states_at_the_fermi_level_per_eV_per_atom": 0.24, "mean_states_per_eV_per_atom_in_ranges_from_the_fermi_level": {"−1.5 to 0 eV": 0.49, "−0.3 to 0 eV": 0.27, "0 to 0.3 eV": 0.22, "0 to 1.5 eV": 0.29}, "shares_at_the_fermi_level_percent": {"Ir 5d": 34, "Au 5d": 4, "the rest": 62}, "states_at_the_fermi_level_per_eV_per_atom_of_its_element": {"Ir 5d": 0.32, "Au 5d": 0.037}}, "ground_state": {"method": "r²SCAN", "program": "our DFT code", "energy_above_hull_meV_per_atom": 36, "magnetic_order": "none"}, "notes_on_the_results": {"notes": ["Within 1.5 eV of the Fermi level the density of states, per eV and atom and averaged over about 0.1 eV, is highest (1.06) at the lower end of that range. Within 1.5 eV of the Fermi level it is lowest (0.21) at +0.30 eV.", "The rest of the states lies in shells that aren't named, such as most elements' outer s, or in no orbital, as between the atoms. At the Fermi level it is so large that the named shells are a poor description. Most metals' empty p shells aren't projected on, so their neighbours' counts and shares take in part of that weight.", "The remaining notes are on the crystal's structure and ground state.", "The crystal lies 36 meV per atom above another structure of this formula, one from Alexandria in space group P4/mmm."]}, "run_times": {"this_property": ["Our DFT code, r²SCAN single point with density of states (4 atoms, 10×10×10 k-mesh, 19×19×19 k-mesh for the density of states): 31 s on 4 vCPUs (Intel Xeon)."]}}